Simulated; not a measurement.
{"material": "amorphous Nb₆₈La₃₂ oxide", "nominal_atomic_percent": {"La": 10.06, "Nb": 21.38, "O": 68.55}, "how_its_cells_were_made": "The learned potential PET-MAD-S 1.6 cooled 6 melts of about 102 atoms (starting temperature 3300 to 4100 K) at 74 to 89 K/ps, with its pressure corrected to DFT's, to 45% of their starting temperature, and then to 300 K in a few ps. VASP, in r²SCAN+rVV10 without spin, then relaxed each glass's atoms and volume at 0 K. Springs kept the hot anions from pairing. So fast a quench leaves more disorder than a real glass has, and the composition may really crystallise or unmix.", "cell": "Number 4 of 6. One cell's values scatter about the glass's.", "atoms_in_the_cell": {"La": 10, "Nb": 22, "O": 70}, "structure": {"method": "A learned potential's quench, last relaxed in r²SCAN+rVV10 by our DFT code.", "cubic_cell_side_angstrom": 11.462, "positions_angstrom": {"La": [[11.01, 11.32, 10.6], [11.07, 7.84, 10.69], [6.32, 1.71, 11.36], [1.06, 6.75, 5.42], [3.69, 3.83, 6.59], [5.69, 11.03, 7.04], [8.54, 11.26, 2.08], [7.75, 6.05, 0.8], [1.71, 10.63, 4.3], [7.62, 5.16, 5.36]], "Nb": [[11.14, 5.3, 2.56], [1.83, 10.11, 7.63], [8.67, 3.27, 2.77], [7.41, 8.33, 4.24], [2.57, 6.47, 1.27], [5.36, 1.85, 4.2], [4.06, 7.03, 3.81], [8.64, 1.67, 5.55], [4.93, 5.38, 10.42], [10.15, 8.34, 2.76], [2.05, 5.61, 9.27], [5.08, 10.32, 3.42], [2.49, 2.53, 10.23], [5.45, 8.87, 0.58], [0.04, 2.9, 4.57], [0.83, 1.65, 1.78], [0.44, 2.02, 7.55], [7.11, 3.61, 8.34], [2.75, 10.52, 0.26], [9.91, 5.01, 8.97], [4.14, 3.64, 1.81], [7.86, 10.04, 10.33]], "O": [[6.42, 0.22, 3.4], [4.33, 3.4, 4.06], [6.49, 5.14, 9.43], [2.05, 0.16, 1.81], [10.8, 6.97, 1.46], [8.89, 5.5, 7.59], [3.75, 8.96, 4.1], [3.95, 2.33, 11.34], [7.92, 0.19, 6.19], [0.11, 9.16, 3.64], [8.1, 7.45, 5.63], [4.12, 9.39, 10.82], [4.05, 5.47, 2.57], [3.9, 7.85, 1.6], [9.53, 4.66, 1.64], [0.85, 1.33, 3.82], [3.41, 4.97, 0.31], [10.57, 1.82, 6.01], [1.22, 9.58, 0.29], [10.97, 0.9, 8.61], [1.35, 4.11, 10.19], [8.33, 7.3, 2.78], [6.19, 2.17, 8.95], [2.05, 5.41, 7.43], [9.28, 1.43, 3.71], [3.73, 6.55, 9.43], [0.73, 4.66, 4.21], [8.2, 3.0, 6.84], [9.87, 9.4, 1.23], [2.49, 2.94, 2.03], [7.17, 2.58, 4.46], [5.06, 1.71, 6.06], [2.23, 2.1, 8.37], [5.92, 6.88, 4.16], [8.68, 3.58, 9.51], [0.94, 2.01, 11.36], [8.63, 0.21, 10.97], [5.28, 2.14, 2.12], [3.43, 6.17, 5.29], [3.65, 10.3, 7.81], [9.62, 3.86, 4.53], [8.85, 9.56, 3.78], [6.86, 10.37, 8.85], [4.28, 10.39, 1.65], [10.65, 6.64, 3.93], [1.79, 6.91, 11.08], [9.38, 6.07, 10.46], [10.79, 0.62, 1.45], [6.26, 9.01, 2.44], [6.0, 4.42, 6.92], [0.13, 6.22, 9.0], [2.45, 0.31, 10.41], [6.13, 9.61, 5.03], [3.67, 4.08, 9.28], [5.51, 6.87, 11.45], [11.1, 3.12, 2.57], [0.82, 9.61, 9.07], [1.13, 5.12, 1.51], [11.13, 3.61, 8.11], [2.04, 6.99, 3.12], [6.43, 10.68, 0.27], [7.36, 4.55, 2.91], [1.28, 0.14, 6.61], [9.57, 9.46, 9.82], [8.03, 2.13, 1.45], [1.62, 8.9, 6.22], [5.78, 4.16, 0.38], [3.99, 0.25, 4.17], [1.41, 2.92, 5.92], [7.29, 8.43, 11.29]]}}, "density": {"method": "The volume that VASP's r²SCAN+rVV10 gave after the learned potential's quench.", "known_error": "It was 4% from the measured density (root mean square) in 45 oxide glasses and dense films.", "g_per_cm3": 5.02}, "thermal_conductivity": {"method": "Calculated by the harmonic theory of Allen and Feldman, in r²SCAN+rVV10 without spin, by our plane-wave PAW DFT code. That relaxed the cell's atoms again at its volume, to 0.003 eV/Å, and found its force constants by perturbation theory, at 500 eV and Γ. They were interpolated to 4×4×4 wavevectors, with the long-ranged forces of the Born charges. A mode's diffusivity sums its couplings to the others by the heat flux, and we gave that sum's delta function a Gaussian's standard deviation of 1 meV, which is four spacings of the lower half of the modes. The modes have Bose–Einstein statistics, and the structure is frozen at every temperature. Anharmonicity, the long free paths of sound waves, any electrons' heat and a film's interfaces are left out.", "known_error": "It usually reads low, and it failed its check on films. For about 55 bulk oxide glasses at room temperature, it gave a median 0.8 of the measured value, and 0.65 to 1.1 for eight in ten. About a quarter of those were measured as diffusivities, which we multiplied by our own heat capacities. For 19 oxide and nitride films the median was 0.8 too, but that range was 0.5 to 1.6, and it predicted the changes between one laboratory's films no better than assuming none. In–Zn and In–Ga–Zn oxides read 0.45 to 0.75, and no oxide of Hf or Zr could be checked. Other temperatures are nearly unchecked, and the cold values can be much lower still, as Si₃N₄'s was at 100 K.", "at_300_k_w_per_m_k": 0.687, "along_x_y_and_z_at_300_k_w_per_m_k": [0.736, 0.71, 0.615], "by_temperature_w_per_m_k": {"100 K": 0.363, "150 K": 0.486, "200 K": 0.575, "250 K": 0.64, "300 K": 0.687, "400 K": 0.748, "500 K": 0.783, "600 K": 0.804}}, "dielectric_response": {"method": "Perturbation theory in r²SCAN+rVV10 by our DFT code, on a shifted 2×2×2 mesh, with the ions' part from the harmonic modes at Γ. One soft mode can dominate that part in a cell.", "known_error": "These weren't themselves checked against measurements. In 356 oxide cells both constants were a median 2% above those of a method in VASP, whose static constant erred by about 25% against measured oxides. That one was 1.6 to 1.8 times too high for five of nine films with much La or Zr, and only 0.4 to 0.6 of the four highest measured constants, those of Nb₂O₅, SrTa₂O₆, LaLuO₃ and a bismuth borate.", "electronic_dielectric_constant": 4.36, "static_dielectric_constant": 26.0, "mean_born_charges_e": {"La": 4.58, "Nb": 5.69, "O": -2.44}}, "run_times": ["r²SCAN+rVV10 relaxation, perturbation theory with a field and Allen–Feldman sums in our DFT code (102 atoms): 702 s on 16 vCPUs (AMD EPYC)."]}